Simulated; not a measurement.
{"subject": "Segregation of C in place of Si to the Σ11 (113)[1-10] symmetric tilt boundary of CoSi2 (fluorite)", "series": ["Guests in place of Si at the Σ11 (113)[1-10] symmetric tilt boundary of CoSi2 (fluorite), in which the guest changes", "C in place of Si at the grain boundaries of CoSi2 (fluorite), in which the boundary changes"], "method": "Plane-wave PAW r²SCAN, at a cutoff of 510 eV, with no spin–orbit coupling, zero-point energy or entropy. The periodic cell has 180 sites and one guest for every 0.94 nm² of the boundary, 8.4 Å from its images. Its size is fixed, and its second boundary, whose atoms are held, is 12.1 Å away. The learned potential PET-MAD proposed forms at the boundary from 106 starts. r²SCAN relaxed 10 of those forms, mostly the likeliest to be lowest. The perfect crystal, in a cell of 96 sites, was searched likewise. Throughout, the perfect crystal included, the guest replaces one Si atom. It may prefer another sort of site, which isn't compared here. A guest beside a vacancy wasn't tried, and a large one may lie lower there. Relaxations ran to 0.015 eV/Å, looser than the program's default, on 4 k-points with a Gaussian smearing of 0.25 eV. Each energy is a single point on 25 k-points, at a smearing of 0.15 eV, with a search for lower electronic states, extrapolated to no smearing. In those the program solves a few k-points and interpolates to the rest, which isn't its default, and the search's trials take a coarser mesh. The other cells' meshes are about as dense. The other methods are such single points on r²SCAN's lowest structures, scaled to their own volume of CoSi2: PBEsol (390 eV, lengths × 0.9993) and RPBE (390 eV, lengths × 1.0144). Neighbours are an element's atoms up to 1.25 times as far as its nearest. A segregation energy is a form's energy less that of the guest's lowest form in the perfect crystal, so a negative one means that the boundary binds it. Whether the guest would dissolve or precipitate isn't tested.", "known_errors": "In our tests on 6 cases in conducting compounds, twice the area moved the lowest segregation energy by 0.03 eV on average (3% of the mean size, and at most 0.05 eV), and the change in the work of separation by 0.02 eV on average (2% of the mean size, and at most 0.03 eV). Harder searches on other potentials found a form over 0.05 eV lower, in the bulk or at the boundary, in 1 of 20 random cases, and on the faces in 1 of 20. The wider cells were of NiAl, RuAl and TiN, the searches were in those, ZrN and TaN, and neither had a silicide or an antisite. ", "lab_check": "Too few measurements could be compared to pass or fail our segregation energies in conducting compounds. Against the only one, a loosely measured free energy in NiAl, r²SCAN bound the guest too strongly, by 438% of the measured size.", "clean_boundary": {"method": "r²SCAN", "crystal": "fluorite", "sigma": 11, "disorientation_deg": 50.48, "energy_J_m2": 1.024, "excess_volume_A": 0.06, "work_of_separation_J_m2": 3.26, "roomiest_hole_radius_A": 2.29, "roomiest_hole_radius_in_the_bulk_A": 2.3, "repeat_in_coincidence_cells": 2, "found_by": "A search of 2,272 trials on interatomic potentials, ranked by the learned PET-MAD, varied the grains' slide, the boundary's number of atoms and its repeat, at the crystal's composition. r²SCAN relaxed the lowest candidates, and this is the lowest of those that ended soundly, or the simplest that ties with it."}, "in_the_perfect_crystal": [{"form": "in place of Si", "r²SCAN": {"site_without_the_guest": {"neighbours": "4 Co at a mean 2.30 Å and 6 Si at a mean 2.66 Å", "Voronoi_volume_A3": 13.5}, "guest_off_that_site_A": 0.5, "guest_to_neighbours_A": {"Co": [1.9, 1.95, 1.96, 1.96], "Si": [2.38, 2.38, 2.39]}, "guest_Voronoi_volume_A3": 10.0, "largest_move_of_the_host_A": 0.6, "guest_Bader_charge_e": -0.94}}], "at_the_boundary": [{"form": "in place of Si, 1.1 Å from the plane (the tightest site)", "such_places_per_nm2": 2.13, "r²SCAN": {"site_without_the_guest": {"neighbours": "4 Co at a mean 2.34 Å and 6 Si at a mean 2.54 Å", "Voronoi_volume_A3": 12.1}, "guest_off_that_site_A": 0.53, "guest_to_neighbours_A": {"Si": [1.88, 2.0, 2.07], "Co": [2.13, 2.25, 2.31]}, "guest_Voronoi_volume_A3": 10.4, "largest_move_of_the_host_A": 0.36, "guest_Bader_charge_e": -2.03, "segregation_energy_eV": -1.4}}, {"form": "in place of Si, 1.1 Å from the plane", "such_places_per_nm2": 2.13, "r²SCAN": {"site_without_the_guest": {"neighbours": "3 Co at a mean 2.26 Å and 6 Si at a mean 2.54 Å", "Voronoi_volume_A3": 12.7}, "guest_off_that_site_A": 0.33, "guest_to_neighbours_A": {"Si": [1.86, 2.11, 2.23], "Co": [2.15, 2.17, 2.19]}, "guest_Voronoi_volume_A3": 10.6, "largest_move_of_the_host_A": 0.38, "guest_Bader_charge_e": -1.77, "segregation_energy_eV": -1.26}}, {"form": "in place of Si, 0.7 Å from the plane", "such_places_per_nm2": 2.13, "r²SCAN": {"site_without_the_guest": {"neighbours": "3 Co at a mean 2.32 Å and 6 Si at a mean 2.57 Å", "Voronoi_volume_A3": 13.5}, "guest_off_that_site_A": 0.99, "guest_to_neighbours_A": {"Si": [1.88, 1.94, 1.95], "Co": [2.2, 2.22]}, "guest_Voronoi_volume_A3": 10.9, "largest_move_of_the_host_A": 0.4, "guest_Bader_charge_e": -2.22, "segregation_energy_eV": -1.23}}, {"form": "in place of Si, 1.1 Å from the plane", "such_places_per_nm2": 2.13, "r²SCAN": {"site_without_the_guest": {"neighbours": "3 Co at a mean 2.28 Å and 4 Si at a mean 2.46 Å", "Voronoi_volume_A3": 13.2}, "guest_off_that_site_A": 0.35, "guest_to_neighbours_A": {"Si": [1.87, 2.13, 2.26], "Co": [2.16, 2.17, 2.19]}, "guest_Voronoi_volume_A3": 10.9, "largest_move_of_the_host_A": 0.35, "guest_Bader_charge_e": -1.72, "segregation_energy_eV": -1.11}}, {"form": "in place of Si, 2.1 Å from the plane", "such_places_per_nm2": 2.13, "r²SCAN": {"site_without_the_guest": {"neighbours": "5 Co at a mean 2.37 Å and 5 Si at a mean 2.63 Å", "Voronoi_volume_A3": 12.6}, "guest_off_that_site_A": 0.67, "guest_to_neighbours_A": {"Co": [1.98, 1.99, 2.0], "Si": [2.06, 2.07, 2.12]}, "guest_Voronoi_volume_A3": 9.6, "largest_move_of_the_host_A": 1.16, "guest_Bader_charge_e": -1.72, "segregation_energy_eV": -0.2}}, {"form": "in place of Si, 2.2 Å from the plane", "such_places_per_nm2": 2.13, "r²SCAN": {"site_without_the_guest": {"neighbours": "4 Co at a mean 2.41 Å and 6 Si at a mean 2.69 Å", "Voronoi_volume_A3": 14.2}, "guest_off_that_site_A": 1.07, "guest_to_neighbours_A": {"Co": [1.93, 1.93], "Si": [1.99, 2.03, 2.05]}, "guest_Voronoi_volume_A3": 11.2, "largest_move_of_the_host_A": 0.46, "guest_Bader_charge_e": -1.89, "segregation_energy_eV": 0.03}}, {"form": "in place of Si, 0.7 Å from the plane (the roomiest site)", "such_places_per_nm2": 2.13, "r²SCAN": {"site_without_the_guest": {"neighbours": "4 Co at a mean 2.33 Å and 6 Si at a mean 2.74 Å", "Voronoi_volume_A3": 14.8}, "guest_off_that_site_A": 0.81, "guest_to_neighbours_A": {"Co": [1.74, 1.89, 1.99], "Si": [1.96]}, "guest_Voronoi_volume_A3": 12.3, "largest_move_of_the_host_A": 0.92, "guest_Bader_charge_e": -1.11, "segregation_energy_eV": 0.05}}], "lowest_form": {"segregation_energy_eV": {"r²SCAN": -1.4, "PBEsol": -1.26, "RPBE": -1.18}, "agreement": "The methods agree on the sign. In r²SCAN, PBEsol and RPBE the boundary binds the guest. They span 0.22 eV, or 16% of the largest."}, "cohesion": {"method": "The cell is parted at the weakest cut that was found for the clean boundary (others may be as weak) by 13 Å of vacuum, with a dipole correction, and relaxed. The change in the work of separation is the guest's energy on the faces less that in its lowest form at the boundary (Rice and Wang's measure), so a positive one strengthens it and a negative one embrittles it. This is ideal brittle parting, with no plasticity, and it matters only as far as the guest gathers there. r²SCAN relaxed 9 of the potential's forms on the faces.", "lab_check": "Too few measurements could be compared to pass or fail our changes to cohesion in conducting compounds. r²SCAN had the right sign for 0 of 2 guests that mechanical tests find to strengthen NiAl's boundaries, or for 2 of 2 with the guest left where the cut finds it. No other compound was checked.", "doubts": ["Some of these results are doubtful; see the notes after them."], "with_the_guest_in_its_lowest_form_on_or_just_under_either_face": {"form": "1.4 Å beneath the outermost plane of a face that ends in Co and Si, though open to the vacuum, with one Si site left empty 2.5 Å away", "r²SCAN": {"site_without_the_guest": {"neighbours": "2 Co at a mean 2.26 Å and 4 Si at a mean 2.63 Å"}, "guest_off_that_site_A": 2.49, "guest_to_neighbours_A": {"Si": [1.8, 1.81, 1.84], "Co": [2.22]}, "largest_move_of_the_host_A": 1.61, "guest_Bader_charge_e": -2.52, "change_in_work_function_eV": -0.18, "segregation_energy_eV": -2.04}, "change_in_work_of_separation_eV_per_guest": {"r²SCAN": -0.64, "PBEsol": -0.6, "RPBE": -0.82}, "at_this_coverage": {"r²SCAN": {"J_m2": -0.11, "percent_of_the_clean_work": -3.4}}, "agreement": "The methods agree on the sign. In r²SCAN, PBEsol and RPBE it lowers the work of separation of the boundary. They span 0.22 eV, or 27% of the largest."}, "with_the_guest_left_where_that_cut_finds_it": {"form": "in place of Si, 1.4 Å beneath the outermost plane of a face that ends in Co and Si, though open to the vacuum", "r²SCAN": {"site_without_the_guest": {"neighbours": "4 Co at a mean 2.30 Å and 4 Si at a mean 2.68 Å"}, "guest_off_that_site_A": 0.66, "guest_to_neighbours_A": {"Co": [1.87, 1.88, 1.9, 2.22], "Si": [2.14, 2.4]}, "largest_move_of_the_host_A": 0.8, "guest_Bader_charge_e": -1.07, "change_in_work_function_eV": -0.11, "segregation_energy_eV": -0.86}, "change_in_work_of_separation_eV_per_guest": {"r²SCAN": 0.54, "PBEsol": 0.53, "RPBE": 0.5}, "at_this_coverage": {"r²SCAN": {"J_m2": 0.09, "percent_of_the_clean_work": 2.8}}, "agreement": "The methods agree on the sign. In r²SCAN, PBEsol and RPBE it raises the work of this parting, which isn't the easiest. They span 0.04 eV, or 7% of the largest."}, "notes_on_the_results": {"doubts": ["A form that counts on the faces moves three or more of the host's atoms by over 0.6 Å in this narrow cell, so its energy may depend on the coverage. ", "In r²SCAN, on the faces, the cell without the guest is magnetic, which may be an artefact.", "So its faces are metastable, and the value of a guest that disturbs them is unsure by up to about 0.6 eV."]}}, "structure": {"about": "The lowest form at the boundary, relaxed in r²SCAN, in Å, from the guest outwards. The boundary is normal to z.", "cell": [[9.397, 6.233, 0.0], [-5.638, 6.233, 0.0], [0.0, 0.0, 24.167]], "atoms": "C 0.00 0.00 0.00; Si 0.00 0.51 1.81; Si -1.67 -0.96 -0.53; Si 1.72 -1.07 -0.43; Co -0.03 -1.84 1.08; Co 1.63 1.23 -0.95; Co -1.66 1.29 -0.96; Si 0.00 1.90 -2.38; Si 1.75 2.31 1.07; Si 0.10 -2.77 -1.38; Si -1.75 2.33 1.07; Co 0.00 3.14 -0.22; Si 1.85 -1.19 2.44; Si -1.83 -1.15 2.53; Si -1.83 0.16 -3.05; Si 1.85 0.16 -3.05; Co 1.81 1.13 2.99; Co -1.81 1.17 3.00; Si -3.64 0.63 -0.11; Si 3.65 0.70 -0.11; Co -1.83 -2.08 -2.51; Co 1.89 -2.09 -2.50; Co -1.86 -3.29 -0.29; Co -3.60 -1.61 0.95; Si 0.02 -1.52 -3.80; Co 3.75 -1.54 0.95; Si -0.05 -4.12 1.07; Si 1.93 3.56 -1.33; Si -1.94 3.59 -1.33; Si -3.72 0.49 2.12; Si 3.76 0.54 2.12; Si 0.02 -2.84 3.30; Co 0.01 0.73 -4.32; Si 0.01 1.72 4.29; Si -3.67 1.85 -2.27; Si 3.68 1.86 -2.28; Si -3.80 -2.61 -1.36; Co 0.00 4.18 -2.55; Co 1.87 4.64 1.01; Si 1.88 3.44 3.31; Si -1.89 3.47 3.30; Si -1.86 -4.41 -2.36; Co 1.88 -2.23 4.48; Si -1.85 0.04 5.03; Co -1.86 -2.23 4.51; Si 1.87 0.03 5.03; Si -3.73 -1.53 -3.75; Si -3.64 -4.00 1.06; Si 0.01 3.04 -4.62; Si 3.76 -1.51 -3.78; Si 5.57 -0.90 -0.57; Co -3.73 0.73 -4.25; Si -3.73 -2.76 3.30; Co 3.73 0.75 -4.26; Si -5.59 -1.12 -0.41; Co -5.60 1.19 -1.05; Co 5.61 1.32 -1.05; Si 1.89 -3.20 -4.59; Si -1.86 -3.20 -4.60; Si -3.73 1.73 4.28; Si 3.72 1.73 4.29; Si -1.87 1.31 -5.49; Si 1.89 1.30 -5.50; Si -1.87 -5.69 -0.12; Si 0.02 -1.67 5.77; Co 0.00 4.02 4.49; Co 3.74 4.13 -2.51; Si -5.60 -1.23 2.39; Si 5.62 -1.16 2.48; Co 0.01 0.59 6.28; Si 0.01 -0.38 -6.32; Si 1.88 4.72 -3.80; Co 0.01 -2.63 -5.79; Si -5.63 0.14 -3.10; Si 5.64 0.19 -3.10; Si -1.88 -5.77 2.17; Co -5.62 1.07 3.07; Si -1.85 -4.51 4.31; Co 5.64 1.18 3.07; Si 3.76 3.04 -4.60; Si -3.75 -1.66 5.74; Si 3.76 -1.65 5.74; Co -1.88 3.62 -5.78; Co 1.89 3.61 -5.79; Co 3.77 4.01 4.47; Si 0.01 2.89 6.56; Co -1.87 -5.50 -4.32; Co -3.73 0.59 6.26; Co 3.75 0.60 6.26; Si -3.75 -0.36 -6.29; Si 3.75 -0.36 -6.29; Co -3.75 -2.62 -5.77; Si 0.03 -4.94 -5.49; Si -1.87 -2.06 -6.99; Si 1.89 -2.06 -6.99; Si 5.64 0.04 5.07; Si 1.89 4.56 5.76; Si -5.63 0.01 5.10; Si 1.88 -3.34 6.57; Si -1.86 -3.34 6.58; Si -1.86 1.17 7.45; Si 1.89 1.16 7.46; Co -1.87 0.19 -7.56; Co 1.89 0.19 -7.60; Si 5.63 1.31 -5.48; Si 3.76 2.90 6.57; Si 0.00 4.17 -7.00; Co 0.01 -2.77 7.79; Si 0.00 -0.52 8.27; Si -1.88 2.47 -7.75; Si 1.90 2.47 -7.77; Si 0.02 -3.76 -7.77; Co -1.87 -5.65 6.29; Co -1.87 3.48 7.75; Co 1.89 3.46 7.78; Si 0.01 0.75 -8.76; Si 1.89 5.86 -6.32; Co -3.75 -2.76 7.75; Si -3.74 -0.51 8.27; Si 3.77 -0.51 8.26; Si -5.62 -2.05 -6.99; Si -3.76 -3.76 -7.75; Si -5.62 1.16 7.46; Si 5.64 1.16 7.45; Co 5.64 0.19 -7.56; Si -1.88 -2.20 8.98; Si 1.90 -2.20 8.98; Co -5.62 0.19 -7.59; Co 0.00 3.03 -8.99; Si -3.75 0.78 -8.76; Si 3.76 0.78 -8.76; Co -1.87 0.05 9.53; Co 1.89 0.04 9.53; Co -1.88 -3.21 -8.99; Co 1.89 -3.14 -9.02; Si -1.86 -0.87 -9.56; Si 0.00 4.03 8.97; Si 1.88 -0.81 -9.67; Si -1.88 2.37 9.70; Si 1.89 2.33 9.76; Si 1.88 5.72 8.28; Co 3.77 3.09 -9.02; Si -0.01 -2.53 -9.95; Si -1.87 -5.49 -8.75; Si 0.02 -3.91 9.77; Si 3.77 4.03 8.98; Si 0.08 0.60 10.71; Si 1.87 3.70 -9.95; Si -3.74 -2.47 -9.92; Si 3.78 -2.47 -9.92; Co -5.62 0.03 9.53; Co 5.64 0.05 9.53; Si -3.76 -3.87 9.70; Co -0.06 -0.42 -11.13; Si 5.66 -0.87 -9.56; Si -0.12 1.98 -11.01; Si -5.64 -0.81 -9.67; Si 3.69 0.63 10.73; Co -0.02 2.89 11.03; Si -3.83 0.63 10.73; Co -1.90 -3.34 11.03; Co 1.91 -3.29 11.04; Co -3.69 -0.37 -11.08; Si -1.85 -1.07 11.52; Co 3.83 -0.37 -11.08; Si -3.62 2.00 -11.02; Si 1.88 -0.93 11.64; Si 3.90 2.01 -11.02; Si -2.00 -4.26 -11.01; Co -1.87 1.21 11.80; Co 3.79 2.94 11.04; Si -1.80 -5.63 10.71; Si 0.00 -2.73 11.99; Si 1.88 3.51 11.99; Si -1.87 3.67 11.98; Co 1.82 5.81 -11.13; Si -3.75 -2.56 11.98; Si 5.67 -1.07 11.52; Si -5.64 -0.93 11.64; Co 5.64 1.21 11.80"}, "run_times": ["relaxations with the learned potential PET-MAD, which propose the guest's sites, 3 runs (96 to 180 atoms): 161 to 1,587 s each on 16 vCPUs (AMD EPYC, Intel Xeon).", "r²SCAN relaxation, 23 runs (96 to 180 atoms): 70 to 655 s each on 8 vCPUs (AMD EPYC, Intel Xeon).", "r²SCAN single point, with a search for lower electronic states, in the DFT code, 2 runs (96 atoms): 477 to 619 s each on 8 vCPUs (AMD EPYC).", "PBEsol stresses of the perfect crystal, for its lattice, in the DFT code (3 atoms): 6 s on 16 vCPUs (AMD EPYC).", "PBEsol single point, with a search for lower electronic states, in the DFT code, 2 runs (96 atoms): 176 to 305 s each on 8 vCPUs (AMD EPYC, Intel Xeon).", "RPBE stresses of the perfect crystal, for its lattice, in the DFT code (3 atoms): 6 s on 16 vCPUs (AMD EPYC).", "RPBE single point, with a search for lower electronic states, in the DFT code, 2 runs (96 atoms): 157 to 163 s each on 8 vCPUs (AMD EPYC).", "r²SCAN single point, with a search for lower electronic states, in the DFT code, 11 runs (180 atoms): 56 to 181 s each on one H200.", "PBEsol single point, with a search for lower electronic states, in the DFT code, 4 runs (180 atoms): 21 to 36 s each on one H200.", "RPBE single point, with a search for lower electronic states, in the DFT code, 3 runs (180 atoms): 23 to 40 s each on one H200.", "r²SCAN relaxation, 15 runs (180 atoms): 27 to 91 s each on one H100.", "r²SCAN relaxation, 5 runs (180 atoms): 16 to 42 s each on one H200.", "r²SCAN single point, with a search for lower electronic states, in the DFT code, 2 runs (180 atoms): 139 to 144 s each on one H100.", "PBEsol single point, with a search for lower electronic states, in the DFT code (180 atoms): 36 s on one H100.", "RPBE single point, with a search for lower electronic states, in the DFT code, 2 runs (180 atoms): 41 to 42 s each on one H100."]}